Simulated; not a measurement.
{"formula": "Ba3Sn2", "space_group": "P4_32_12", "property": "point defect", "of": {"defect": "B on Sn's site"}, "method": {"name": "r²SCAN supercell at one k-point, searched from several starting structures in PBEsol, corrected for its size, and set against HSE06's band edges", "program": "VASP 6.6.1, with our DFT code for the band edges and the permittivity, and pydefect 0.10.1 for the correction", "known_error": "Twenty-four acceptors' levels were 0.26 eV from measured ones on average, and mostly too deep; formation energies were 0.5 eV off for Schottky and Frenkel pairs, nearly all in halides, and a like calculation of neutral oxygen vacancies was 0.8 eV off."}, "notes": ["Charges from +3 to −1 were calculated, in a supercell of 80 atoms whose images lie 13.4 Å apart. There, at one mean-value k-point, away from Γ, VASP relaxed 16 defect structures with PBEsol, and then, with r²SCAN, the best at each charge that the defect held. A relaxation stops, often at its first step in the second functional, once it is predicted to gain under 4 meV more in the first or 8 meV in the second, and that gain is counted. One that runs out of steps may have up to 50 meV left. The size correction (after Kumagai and Oba) uses a static permittivity of 27 to 28 by axis.", "Each charge's spin was chosen at a k-point that splits degenerate levels, and in PBEsol unless another came close there, so a higher one may be the true one. Only the nearest neighbours are listed, so longer bonds may be left out."], "caution": "Some of these results are doubtful; see the notes after them.", "structure": {"cell": {"a": 6.68, "c": 18.021}, "sites": [["Ba", "4a", 0.1765, 0.1765, 0], ["Ba", "8b", 0.0834, 0.3411, 0.386], ["Sn", "8b", 0.0851, 0.1723, 0.7974]], "relaxed_in": "r²SCAN", "starting_structure": "a calculated one from the Materials Project"}, "values": {"host_band_gap_eV": 0.75, "stable_charges": [1, 0, -1], "transition_levels": [{"charges": "+1/0", "above_valence_band_eV": 0.34, "below_conduction_band_eV": 0.41}, {"charges": "0/-1", "above_valence_band_eV": 0.58, "below_conduction_band_eV": 0.17}], "formation_energy_with_fermi_level_at_valence_band_top_eV": {"+3": 3.43, "+1": 3.1, "0": 3.44, "-1": 4.02}, "formation_energy_with_fermi_level_in_mid_gap_eV": 3.44, "growth_for_these_energies": {"favours_the_defect": "most", "chemical_potentials_from_elements_at_0_K_eV": {"B": -0.49, "Sn": -1.11}, "in_equilibrium_with": ["solid Ba₂Sn from the Materials Project", "solid BaB₆ from the Materials Project"]}, "unpaired_electrons": {"+1": 2, "0": 1, "-1": 0}, "capture_of_a_carrier": {"charge_before": -1, "captures": "hole", "zero_phonon_line_eV": 0.58, "relaxation_energy_eV": 0.06, "mean_phonon_energy_meV": null, "huang_rhys_factor": null, "classical_barrier_to_nonradiative_capture_eV": null, "emission_peak_if_radiative_eV": 0.52, "emission_width_at_300_K_eV": 0.14}}, "ground_state": {"method": "r²SCAN", "program": "our DFT code", "energy_above_hull_meV_per_atom": 0, "magnetic_order": "none"}, "notes_on_the_results": {"notes": ["Aligned by the mean electrostatic potential, HSE06's valence-band top lies 0.14 eV below r²SCAN's, and its conduction-band bottom 0.01 eV below r²SCAN's, whose gap is 0.62 eV with the supercell's settings. These values leave out spin–orbit coupling, which narrows the ground state's gap by 0.03 eV. Unless it is said below, a deep level stays put while those edges move, so its depth changes by that edge's shift.", "At a charge of −1, it has 1 Sn at 2.42 Å and 2 Ba at 3.30 to 3.34 Å, where Sn had 1 Sn at 2.97 Å and 2 Ba at 3.55 Å, and lies 0.7 Å off the site. At a charge of 0, with one unpaired electron and 46% of the atoms' spin on one B, it has 1 Sn at 2.37 Å and 2 Ba at 3.31 to 3.37 Å, where Sn had 1 Sn at 2.97 Å and 2 Ba at 3.55 Å, and lies 0.7 Å off the site. At a charge of +1, with two unpaired electrons and 39% of the atoms' spin on one B, it has 1 Sn at 2.30 Å and 1 Ba at 3.32 Å, where Sn had 1 Sn at 2.97 Å and 2 Ba at 3.55 Å (of which 1 Ba is now 3.78 Å away), and lies 0.8 Å off the site.", "At a charge of +3 it or the atoms near it can rearrange, but the best such structure that was found misses being stable by 0.33 eV where it comes nearest: it has 1 Sn at 2.21 Å and 1 Ba at 3.29 Å, where Sn had 1 Sn at 2.97 Å and 2 Ba at 3.55 Å (of which 1 Ba is now 3.83 Å away), and lies 0.8 Å off the site, and one Sn atom has moved 1.2 Å towards the defect's site.", "At a charge of −1 the defect can capture a hole from the valence-band top, which frees 0.58 eV. The atoms then move, by 2.3 amu^½ Å in mass-weighted distance, and give 0.06 eV to phonons, so the emission peaks at 0.52 eV. Of that relaxation, 0.02 eV is the correction for the cell's size, mostly for the ions' polarisation beyond it. The motion and its forces are only those within the cell. They relax too little within the cell for the phonons' energy to be told from noise, but by a classical estimate the band is 0.14 eV wide at half its height at 300 K. As it came, that energy is 18 meV, for a Huang–Rhys factor of 3.6, which is only for information. The two states' parabolas cross 1.0 eV up, which is the classical barrier to capture without light. Any error in HSE06's gap passes into these energies. With so little relaxation the barrier can't be told from noise either. In our tests in GaN, this method's emission peaks were 0.15 to 0.9 eV too low.", "These numbers aren't settled, and are only for information. With the Fermi level at the valence-band top, the formation energy came out at 3.17 eV at a charge of +2.", "The remaining notes are on the crystal's structure and ground state.", "At its size, the gap in r²SCAN is typically 20 to 40% too narrow, by our tests, and can be under half the real one."]}, "run_times": {"this_property": ["Our DFT code, r²SCAN single point (20 atoms, 16 k-points): 16 s on 4 vCPUs (Intel Xeon 6975P-C).", "Our DFT code, r²SCAN single point (20 atoms, 50 k-points): 36 s on 4 vCPUs (Intel Xeon 6975P-C).", "Our DFT code, HSE06 single point with band energies (20 atoms, 16 k-points, bands at 4 k-points): 4.9 min on 32 vCPUs (AMD EPYC).", "Our DFT code, r²SCAN single point with band energies (20 atoms, 36 k-points, bands at 4 k-points): 48 s on 4 vCPUs (Intel Xeon 6975P-C).", "Our DFT code, r²SCAN DFPT Γ-point phonons, permittivity and Born charges with their ground state (20 atoms, 50 k-points, further k-points of its own for the field's response): 5.9 min on 16 vCPUs (AMD EPYC).", "pydefect, finite-size charge corrections, 18 runs: 2 to 3 s each on 4 vCPUs, summing to 39 s.", "Its runs, timed or not, include those on the perfect crystal, and any on an element, but not those behind its hull of competing phases."]}}